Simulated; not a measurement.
{"formula": "MoCrSi4", "space_group": "P4/mmm", "property": "electric field gradients and quadrupole couplings", "method": {"name": "r²SCAN", "program": "dft", "known_error": "In our tests on 74 crystals, 83 quadrupole couplings of various elements lay typically 10% from the measured ones, and within 25% four times in five, though small ones can be far off."}, "notes": ["The gradients are for atoms at rest. Vzz is the tensor's principal value of largest size. A coupling is the size of eQVzz/h, for the isotope's tabulated quadrupole moment Q (Stone, IAEA, INDC(NDS)-0833, 2021). A site's number counts its element's sites in the structure's order.", "The remaining notes are on the crystal's structure and ground state.", "r²SCAN puts the magnetic metals Cr, Fe and Co too low in energy beside many of their compounds, so one that has been made can seem unstable, most of all where that element is among its competing phases."], "caution": "Some of these results are doubtful; see the notes after them.", "values": {"sites": {"Mo": {"Vzz_1e21_V_per_m2": -4.5, "asymmetry": 0.0, "isotope": "95Mo", "quadrupole_coupling_size_MHz": 2.39, "highest_NQR_line_MHz": 0.718}, "Cr": {"Vzz_1e21_V_per_m2": -5.94, "asymmetry": 0.0, "Vzz_axis": "along c (towards a neighbouring Si)", "isotope": "53Cr", "quadrupole_coupling_size_MHz": 21.6, "highest_NQR_line_MHz": 10.8}, "Si1": {"Vzz_1e21_V_per_m2": -1.76, "asymmetry": 0.0}, "Si2": {"Vzz_1e21_V_per_m2": -1.17, "asymmetry": 0.0}}}, "structure": {"cell": {"a": 3.136, "c": 7.646}, "sites": [["Mo", "1a", 0, 0, 0], ["Cr", "1d", 0.5, 0.5, 0.5], ["Si", "2g", 0, 0, 0.3426], ["Si", "2h", 0.5, 0.5, 0.1721]], "relaxed_in": "r²SCAN", "starting_structure": "a calculated one from the Open Quantum Materials Database"}, "ground_state": {"method": "r²SCAN", "program": "dft", "energy_above_hull_meV_per_atom": 21, "magnetic_order": "none"}, "notes_on_the_results": {"notes": ["By Löwdin's projections, Cr's d orbitals hold 5.58 electrons, and dxy + dx²−y² − (dxz + dyz)/2 − dz² is −0.21, with z along the axis of Vzz. These counts move charge from anions to cations, so they compare only between sites with like neighbours, and to about 0.03 electron. A positive imbalance makes Vzz more positive, but uneven p orbitals, which aren't counted, often outweigh it.", "At Mo, Si1 and Si2, a coarser mesh of k-points may change the gradient by up to a quarter, or by 0.04 × 10²¹ V/m² where it is small."]}, "run_times": {"this_property": ["r²SCAN single point with electric field gradients (6 atoms, 5,054 k-points): 7 s on 16 vCPUs (AMD EPYC).", "r²SCAN single point with electric field gradients (6 atoms, 2,352 k-points): 10 s on 4 vCPUs (AMD EPYC).", "r²SCAN single point (6 atoms, 1,152 k-points): 10 s on 4 vCPUs (AMD EPYC).", "Together these used 3.2 vCPU-minutes."]}}